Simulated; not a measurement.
{"formula": "K4PbNp3O12", "space_group": "Im-3m", "property": "Mössbauer parameters", "of": {"nucleus": "237Np"}, "method": {"name": "r²SCAN", "program": "dft", "known_error": "In our tests its isomer shifts missed 6 measured ones by 6 mm/s on average, of a range of 92."}, "notes": ["The parameters are for atoms at rest. They are calculated with harder PAW data than usual. Velocities are for the γ ray of 59.54 keV. They are calculated without the U, on the structure and in the magnetic order that r²SCAN+U gave. The coupling is eQVzz, for the ground level's tabulated quadrupole moment Q of +3886 mb (Stone, IAEA, INDC(NDS)-0833, 2021).", "The isomer shift is against NpAl₂, from the density at the nucleus by a straight line that is fitted to the measured shifts of 6 sites. So few sites, of which only one is in a metal, make the known error itself unsure. The one of Np(VI) was missed by 16 mm/s when it was left out of the fit. We haven't compared this nucleus's calculated couplings with measured ones.", "Spin–orbit coupling is left out, which can move the gradients at and beside Pb and Np. In our tests it moved some heavy elements' by next to nothing, and Bi's in Bi₂Se₃ by over half.", "The gradients are those of the magnetic state, whose order, uneven filling of the orbitals or slight distortion can give a site a gradient or an asymmetry that the structure's symmetry forbids.", "The line was fitted to shifts from −57 to +35 mm/s, so one outside that range may be further off.", "The remaining notes are on the crystal's structure and ground state.", "The ground state's moments on neptunium are the spins alone, without the orbital moments that spin–orbit coupling brings. The real moments on neptunium, and their order, may be quite different, or they may vanish.", "With spin–orbit coupling a gap in r²SCAN+U is usually too narrow, so it needn't be nearer the real one than the gap without.", "r²SCAN+U can choose the wrong magnetic order, or give one to a crystal that really has none."], "caution": "The crystal's structure or ground state is in some doubt; see the notes after the results.", "values": {"sites": {"Np": {"isomer_shift_mm_per_s": -58, "quadrupole_coupling_mm_per_s": null}}}, "structure": {"cell": {"a": 8.655}, "sites": [["K", "8c", 0.25, 0.25, 0.25], ["Pb", "2a", 0, 0, 0], ["Np", "6b", 0, 0.5, 0.5], ["O", "12d", 0.25, 0, 0.5], ["O", "12e", 0.2795, 0, 0]], "relaxed_in": "r²SCAN+U (U = 1 eV on Np)", "starting_structure": "a calculated one from the Alexandria database"}, "ground_state": {"method": "r²SCAN+U", "program": "dft", "energy_above_hull_meV_per_atom": 1, "magnetic_order": "antiferromagnetic"}, "notes_on_the_results": {"notes": ["At Np the calculation gives a quadrupole coupling eQVzz of +84.84 mm/s, from Vzz = +43.4 along ⟨100⟩ (towards a neighbouring O) and η = 0, with Vzz in 10²¹ V/m².", "No quadrupole coupling is given as a value, since the f shell may be partly filled, and this calculation can't be relied on for which of its orbitals are filled.", "No hyperfine field is given, since at Np it usually comes mostly from the 5f electrons' orbital moment, which needs spin–orbit coupling.", "The remaining notes are on the crystal's structure and ground state.", "The electrons with a U may settle in several states, and this is the lowest that a search found in this cell.", "The ground state's band edges weren't searched for again with spin–orbit coupling, so its gap with that may be too wide."]}, "run_times": {"this_property": ["r²SCAN single point (40 atoms, 3×3×3 k-mesh, spin-polarised): 1.8 min on 4 vCPUs (Intel Xeon).", "r²SCAN single point (40 atoms, 54 k-points, spin-polarised): 72 s on 16 vCPUs (Intel Xeon).", "r²SCAN single point with electric field gradients (40 atoms, 54 k-points, spin-polarised, 800 eV cutoff): 87 s on 16 vCPUs (Intel Xeon).", "Together these used 50 vCPU-minutes."]}}